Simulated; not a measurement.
{"formula": "RbKFe2I8", "space_group": "C2/m", "property": "effective masses", "method": {"name": "r²SCAN+U+rVV10 without spin–orbit coupling or phonons, as the bare bands' conductivity masses, averaged over each edge's carriers at 300 K", "program": "The DFT code and BoltzTraP2 26.3.1"}, "notes": ["A carrier's mass is the harmonic mean over directions.", "The distance to the next band is the least at one k-point, among the states within 0.1 eV of the edge.", "Spin–orbit coupling on its heavy atoms can change the masses markedly.", "The moments are held in their order, which a real crystal may have lost at 300 K. Another order, even of nearly the same energy, can halve or double a heavy mass.", "These masses can depend strongly on the U, and with the same U two codes differed by a quarter in one of our tests. Real carriers in such a crystal may hop as small polarons, which are left out.", "The remaining notes are on the crystal's structure and ground state.", "In our tests on five chlorides and bromides, the gap in r²SCAN with a U was up to 1.5 eV too narrow.", "With spin–orbit coupling a gap in r²SCAN+U+rVV10 is usually too narrow, so it needn't be nearer the real one than the gap without.", "r²SCAN+U+rVV10 can choose the wrong magnetic order, or give one to a crystal that really has none."], "caution": "Some of these results are doubtful; see the notes after them.", "values": {"electron_mass_mₑ": 23, "electron_masses_by_direction_mₑ": {"along b": 12, "at 14° from a": 34, "at 14° from the normal to the ab plane": 49}, "electron_density_of_states_mass_mₑ": 13, "effective_density_of_conduction_states_at_300_K_per_cm3": 1.1e+21, "distance_to_the_next_conduction_band_of_its_spin_eV": 0.0, "hole_mass_mₑ": 2.5, "hole_masses_by_direction_mₑ": {"at 9° from the normal to the bc plane": 1.6, "along b": 2.5, "at 9° from c": 6.5}, "hole_density_of_states_mass_mₑ": 3.0, "effective_density_of_valence_states_at_300_K_per_cm3": 1.3e+20, "distance_to_the_next_valence_band_of_its_spin_eV": 0.0}, "structure": {"cell": {"a": 12.795, "b": 9.469, "c": 9.31, "beta": 109.03}, "sites": [["Rb", "2a", 0, 0, 0], ["K", "2c", 0, 0, 0.5], ["Fe", "4i", 0.3745, 0, 0.1986], ["I", "4i", 0.2505, 0, 0.3653], ["I", "4i", 0.2661, 0, 0.9162], ["I", "8j", 0.0075, 0.288, 0.2651]], "relaxed_in": "r²SCAN+U+rVV10 (U = 2.5 eV on Fe)", "starting_structure": "a calculated one from the Alexandria database"}, "ground_state": {"method": "r²SCAN+U+rVV10", "program": "dft", "energy_above_hull_meV_per_atom": 96, "magnetic_order": "antiferromagnetic"}, "notes_on_the_results": {"notes": ["The magnetic cell is twice as large as the crystal's primitive cell. That folds the bands, so the next band can be the same one, brought from another wavevector.", "The remaining notes are on the crystal's structure and ground state.", "The crystal's relaxation began in space group P-3m1 with 12 atoms in the primitive cell, and didn't keep that symmetry.", "Against the structure on which the magnetic orders were first compared, the lowest one's relaxation strains the crystal by up to 28.1% and shifts atoms by up to 1.46 Å.", "The ground state's band edges weren't searched for again with spin–orbit coupling, so its gap with that may be too wide."], "on_the_method": {"known_error": "We have no test on magnets or on bands as narrow as its electrons', whose masses depend strongly on the functional and the U, and whose real carriers often hop as small polarons."}}, "run_times": {"this_property": ["r²SCAN+U+rVV10 single point with band energies, 6 runs (24 atoms, 72 k-points, spin-polarised): from 79 s (bands at 1 k-point) to 11 min (bands at 320 k-points) on 16 vCPUs (Intel Xeon), summing to 33 min.", "BoltzTraP2, band interpolation and Boltzmann transport (24 atoms, 42 bands, 406 irreducible k-points): 7 s on 4 vCPUs (AMD EPYC).", "Together these used 8.9 vCPU-hours."]}}